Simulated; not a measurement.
{"formula": "Co14NiPd", "space_group": "Amm2", "property": "magnetic ground state among collinear orders", "method": {"name": "r²SCAN", "program": "dft", "known_error": "On metals of V to Ni other than oxides and halides in our tests, it told rightly whether a magnet has a net moment or is an antiferromagnet in 82 of 96, made strong magnets' net moments 14% too large on average, and gave moments to 13 of 22 that have no magnetic order. Its competing phases and elements may have used any of our builds. Put on one zero, their energies agreed within 0.13 meV per atom in nine of ten, but about one magnetic run in fifty ended in another state."}, "notes": ["The moments are spins alone, and a site's is that within a sphere whose radius is about 0.4 of its atom's shortest bond.", "A label such as Co1 counts that element's sites, in the structure's order.", "Moments that are too large can reverse the polarisation's sign, as they do in iron.", "r²SCAN puts the magnetic metals Cr, Fe and Co too low in energy beside many of their compounds, so one that has been made can seem unstable, most of all where that element is among its competing phases.", "In our tests r²SCAN made most magnetic metals' net moments too large, a few by over half. A weak moment can be several times too large, and even a large one may not be real."], "caution": "Some of these results are doubtful; see the notes after them.", "values": {"magnetic_order": "ferromagnetic", "kind_of_order_is_decided_in_this_method": true, "net_moment_μB_per_formula_unit": 26.11, "magnetisation_T": 1.74, "site_moments_μB": {"Co1": 1.91, "Co2": 1.9, "Co3": 1.93, "Co4": 1.92, "Co5": 1.9, "Co6": 1.94, "Co7": 1.96, "Ni": 0.8, "Pd": 0.35}, "spin_polarisation_at_fermi_level_percent": -70, "list_of_orders": [{"order": "parallel spins", "energy_meV_per_magnetic_atom": 0}, {"order": "spins opposed in all of the Co3–Co5 pairs at 2.44 Å, none of the Co5–Co7 pairs at 2.44 Å, all of the Co2–Co3 pairs at 2.44 Å, none of the Co1–Co7 pairs at 2.45 Å, none of the Co2–Co7 pairs at 2.46 Å and none of the Co1–Co4 pairs at 2.47 Å", "energy_meV_per_magnetic_atom": 122}, {"order": "spins opposed in none of the Co3–Co5 pairs at 2.44 Å, none of the Co5–Co7 pairs at 2.44 Å, none of the Co2–Co3 pairs at 2.44 Å, none of the Co1–Co7 pairs at 2.45 Å, none of the Co2–Co7 pairs at 2.46 Å and all of the Co1–Co4 pairs at 2.47 Å", "energy_meV_per_magnetic_atom": 126}]}, "structure": {"cell": {"a": 8.1, "b": 4.97, "c": 8.706}, "sites": [["Co", "2a", 0, 0, 0.002], ["Co", "2a", 0, 0, 0.5], ["Co", "4c", 0.243, 0, 0.6668], ["Co", "4c", 0.2506, 0, 0.1653], ["Co", "4d", 0, 0.2479, 0.2493], ["Co", "4e", 0.5, 0.2483, 0.7515], ["Co", "8f", 0.2446, 0.246, 0.9135], ["Ni", "2b", 0.5, 0, 0.9991], ["Pd", "2b", 0.5, 0, 0.5005]], "relaxed_in": "r²SCAN", "starting_structure": "a calculated one from the Alexandria database"}, "ground_state": {"method": "r²SCAN", "program": "dft", "energy_above_hull_meV_per_atom": 47}, "notes_on_the_results": {"notes": ["By their coarse meshes of k-points, the list's energies can be several meV off.", "The polarisation is averaged over about 0.1 eV, and is negative since it favours the minority spin.", "This is the lowest state found from 50 collinear starts. The list's distances and energies, per Co or Ni atom, are from rougher runs with fewer k-points, on the structure relaxed from parallel spins. The list leaves out further states, from +147 up."]}}